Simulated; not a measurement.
{"step": "SiCl2CH3* → SiClCH3* + Cl*", "face": "tetragonal MoSi₂(112)", "about": "Part of a network of reactions for the thermal atomic layer deposition of MoSi2 on itself. The slab was cut from the crystal at rev-vdW-DF2's lattice (a = 3.215, c = 7.867 Å), and is 8.3 Å thick, with its lowest 57% of atoms held and Si outermost. In rev-vdW-DF2 it had the lowest surface energy of 19 endings of 9 low-index faces that aren't polar, each in its smallest cell, at chemical potentials midway between those of the film's equilibria with its two neighbouring solids. In rev-vdW-DF2's tests of this slab with Cl, CO and an adatom, a finer k-mesh than the energies' moved an energy of adsorption by up to 0.02 eV (1.8%), a wider cell (where the site was the same) by 0.03 eV (2.3%), and more held layers by 0.09 eV (7.4%), where the percentages are of those energies' mean size. Its outer atoms shift off their symmetric places, in patterns that lie within 0.02 eV a cell of one another. The film is taken to be this form of the crystal, though it may grow in another, or be amorphous.", "method": "Plane-wave PAW DFT in our DFT code. rev-vdW-DF2 made the structures and vibrations, from starts that learned potentials proposed, and r²SCAN+rVV10, optB88-vdW and RPBE are single points on those structures. optB88-vdW is close kin to rev-vdW-DF2, so their agreement shows little, and RPBE has no dispersion, so it binds large fragments too weakly. A star marks what is adsorbed. Each fragment is alone in its cell on a clean face, where a film that grows is crowded and rough. Energies are electronic, with no zero-point energy unless they say so. The slab is Mo24Si60, with its lowest 48 atoms held, in a cell of 1.24 nm² by 25 Å, with a dipole correction. Its k-mesh is 2×2 shifted for structures and 3×3 for energies, which are extrapolated from a Gaussian smearing of 0.2 eV. Each energy had a search for lower electronic states. rev-vdW-DF2's also tested for a magnet, and the other methods have spin only where it found one. Wavenumbers are with the slab held still, so by the reduced mass the stretch of a bond to one of its atoms is too low, by up to about half where that atom is much the lighter. Reactants and products are each at their lowest found, and apart, from runs that aren't among those timed here. Atoms count as bonded within 1.22 times the sum of their covalent radii plus 0.1 Å, and hollows of different stacking aren't told apart.", "search": "The learned potential PET-MAD began 18 scans and 40 guesses with the bonds half made, and refined the lowest, which it also tried at 24 other places. Another learned potential climbed from 32 copies of the lowest tops. A second search began from a low pose of SiCl2CH3* that DFT had relaxed, and DFT also tried pulling that apart. DFT tried 1 of the lowest paths, and a lower one may exist. Moves between sites and conformers are taken to be faster than the step. One calculator jumped between all these structures, which is the likely cause of any warning on its trajectory's energy.", "known_errors": ["Against 15 barriers of small molecules on Ru, Rh, Ir and NiAl, derived from measurements (three are those of functionals that match molecular beams, one of them RPBE), the mean absolute error was 0.41 eV (46% of the mean size) in rev-vdW-DF2, 0.50 (55%) in r²SCAN+rVV10, 0.35 (39%) in optB88-vdW and 0.16 (18%) in RPBE. On average rev-vdW-DF2 put the 7 from the gas 0.56 eV (77%) too low, the 5 splittings on the surface 0.29 eV (31%) too low and the 3 recombinations 0.28 eV (22%) too high. In rev-vdW-DF2, 29 differences between them of over 0.2 eV (0.87 on average) were 58% off, and 86% had the right sign. So rev-vdW-DF2 missed our pass mark (0.2 eV and 25%, with differences under 50% off and 85% right in sign). RPBE met it. Trends between faces are barely tested. No measured case had a halogen, a precursor or a large ligand, or was on Mo or a silicide.", "A random 162 steps were searched again on PET-MAD alone, about three times as hard and from another seed. In rev-vdW-DF2 its top was over 0.1 eV lower (about 14% of a typical barrier) in 24, and that much higher in 11. Only 10 of the lower ones were converged saddles that lead to the products, and those were at most 0.5 eV lower.", "As a test of the program alone, VASP made r²SCAN+rVV10 single points on the same structures for 1099 steps of smaller fragments without spin. Its barriers differed from our DFT code's by a mean 0.004 eV (0.6% of their mean size), and by at most 0.03."], "outcome": "On the lowest proposed path DFT found no saddle, and its start relaxed straight to the products. The top is no stationary point: DFT relaxed it with its reacting coordinates held where PET-MAD's path was highest, and with springs on any other bond within the adsorbate that was about to part.", "top_above_the_reactants_eV": {"r²SCAN+rVV10": 0.42, "optB88-vdW": 0.48, "RPBE": 0.76}, "reaction_energy_eV": {"rev-vdW-DF2": -0.29, "r²SCAN+rVV10": -0.33, "optB88-vdW": -0.22, "RPBE": -0.1, "range": "0.23 eV, 98% of their mean size (0.11 eV without RPBE)", "signs": "agree"}, "rates": {"about": "By transition-state theory, at kT/h over the highest in free energy of the top and the two sides, with no tunnelling, diffusion or count of equivalent paths. Where two fragments meet, a constant is per site, and is to be multiplied by both coverages. The adsorbate's atoms vibrate harmonically on a rigid slab, with imaginary modes and those under 50 cm⁻¹ raised to that, which understates the entropy of what is loosely bound.", "°C": [200, 300, 400], "forward": {"rev-vdW-DF2_zero_point_change_to_the_top_eV": -0.02, "rev-vdW-DF2_prefactor_over_the_top_at_300_°C_per_s": "1.1e+12", "log10_rate_constant_per_s": {"rev-vdW-DF2": [8.3, 9.0, 9.4], "r²SCAN+rVV10": [7.8, 8.6, 9.1], "optB88-vdW": [7.1, 8.0, 8.6], "RPBE": [4.2, 5.6, 6.5], "range": [4.1, 3.4, 2.9], "range_without_RPBE": [1.2, 1.0, 0.8]}}, "backward": {"rev-vdW-DF2_zero_point_change_to_the_top_eV": -0.01, "rev-vdW-DF2_prefactor_over_the_top_at_300_°C_per_s": "1.7e+12", "log10_rate_constant_per_s": {"rev-vdW-DF2": [5.2, 6.5, 7.3], "r²SCAN+rVV10": [4.4, 5.7, 6.7], "optB88-vdW": [4.8, 6.1, 7.0], "RPBE": [3.1, 4.7, 5.8], "range": [2.1, 1.8, 1.5], "range_without_RPBE": [0.8, 0.8, 0.6]}}}, "in_rev-vdW-DF2": {"apart": {"SiCl2CH3*": "Si to 1 Si", "SiClCH3*": "Si to 1 Mo and 1 Si", "Cl*": "Cl to 1 Si"}, "along_the_path": {"top": {"eV_against_the_top_on_the_structures_mesh": 0.0, "parting_Si5–Cl7_Å": 2.66, "bonded": "Si to 1 Mo and 2 Si; Cl to 1 Si"}, "after": {"eV_against_the_top_on_the_structures_mesh": -0.57, "parting_Si5–Cl7_Å": 3.34, "bonded": "Si to 1 Mo and 1 Si; Cl to 1 Si"}}, "at_the_top": {"bonds_to_the_slab_Å": {"Si5–Mo(s)": [2.47], "Si5–Si(s)": [2.74, 2.83], "Cl7–Si(s)": [2.2]}, "own_bonds_Å": {"C1–H2": 1.1, "C1–H3": 1.1, "C1–H4": 1.1, "C1–Si5": 1.88, "Si5–Cl6": 2.12, "Si5–Cl7": 2.66}, "bader_charge_e": -0.57, "bader_charges_e": {"C1": -0.72, "H2": 0.02, "H3": 0.03, "H4": 0.04, "Si5": 1.49, "Cl6": -0.74, "Cl7": -0.7}, "work_function_eV": {"clean": 4.58, "with_it": 4.49}, "d_band_centre_of_the_bonded_atoms_when_clean_eV": -0.28, "largest_move_of_a_slab_atom_Å": 0.4, "wavenumbers_cm-1": "33 57 72 85 131 143 166 192 206 266 290 452 670 733 781 1222 1385 1392 2936 3012 3032", "structure_Å": "C1 0.00 0.00 2.75; H2 0.92 -0.59 2.61; H3 0.26 1.07 2.81; H4 -0.48 -0.29 3.70; Si5 -1.24 -0.27 1.36; Cl6 -2.99 0.45 2.31; Cl7 -1.92 -2.68 2.24; Mo(s) -0.85 -0.73 -1.04; Si(s) -1.65 1.72 -0.48; Si(s) -2.14 -2.62 0.05"}}, "run_times": ["a search for a fragment's poses with the learned potential PET-MAD (91 atoms): 535 s on 16 vCPUs (AMD EPYC).", "a search for a step's saddles with the learned potential PET-MAD, 2 runs (91 atoms): 714 to 1,236 s each on 16 vCPUs (AMD EPYC, Intel Xeon).", "rev-vdW-DF2 search for a saddle and its ends in our DFT code, with the learned potential PET-MAD choosing the steps, 4 runs (91 atoms): 581 to 2,113 s each on 16 vCPUs (AMD EPYC, Intel Xeon).", "rev-vdW-DF2 relaxation of a slab in our DFT code (84 atoms): 23 s on 16 vCPUs (AMD EPYC).", "rev-vdW-DF2 single point on a slab in our DFT code, with a search for lower electronic states, 3 runs (84 to 91 atoms): 16 to 261 s each on 16 vCPUs (AMD EPYC).", "r²SCAN+rVV10 single point on a slab in our DFT code, with a search for lower electronic states, 2 runs (84 to 91 atoms): 92 to 161 s each on 16 vCPUs (AMD EPYC).", "optB88-vdW single point on a slab in our DFT code, with a search for lower electronic states, 2 runs (84 to 91 atoms): 29 to 49 s each on 16 vCPUs (AMD EPYC).", "RPBE single point on a slab in our DFT code, with a search for lower electronic states, 2 runs (84 to 91 atoms): 41 to 45 s each on 16 vCPUs (AMD EPYC).", "searches for saddles and their ends with a learned potential, and not DFT (91 atoms): 21 s on one shared H100.", "rev-vdW-DF2 force constants of an adsorbate by finite differences in our DFT code, 2 runs (91 atoms): 337 to 339 s each on 16 vCPUs (AMD EPYC)."]}